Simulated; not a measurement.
{"material": "amorphous C₅₃H₄₀Si₇ at 1.927 g/cm³", "nominal_atomic_percent": {"C": 53.0, "H": 40.0, "Si": 7.0}, "how_its_cells_were_made": "Learned potentials (NEPs) cooled 6 melts of about 140 atoms (starting temperature 3900 to 4000 K) at 8.7 to 35 K/ps, at the stated density. Of several coolings of each, the amorphous one of lowest energy was annealed by the learned potential PET-MAD. The amorphous ones were 6 from NEP89. VASP, in r²SCAN+rVV10 without spin, then relaxed each glass's atoms at 0 K. Springs hindered gas molecules from forming while it was hot. The density is an input. So fast a quench leaves far more dangling bonds than a real film has, and the composition may really crystallise or unmix.", "remarks": ["Some of these results are doubtful; see the notes after them."], "cell": "Number 4 of 6. One cell's values scatter about the glass's.", "atoms_in_the_cell": {"C": 74, "H": 56, "Si": 10}, "structure": {"method": "A learned potential's quench, last relaxed in r²SCAN+rVV10 by our DFT code.", "cubic_cell_side_angstrom": 10.185, "positions_angstrom": {"C": [[0.4, 7.63, 8.16], [5.64, 0.98, 3.14], [3.48, 4.55, 4.62], [10.08, 9.95, 7.7], [2.47, 2.29, 4.9], [7.83, 10.11, 6.74], [1.94, 7.75, 6.14], [1.8, 7.83, 7.6], [7.46, 8.38, 3.32], [5.86, 0.31, 1.82], [5.05, 6.29, 2.12], [9.33, 1.28, 2.99], [5.19, 0.5, 4.38], [2.62, 3.32, 7.21], [4.87, 7.04, 7.48], [10.18, 2.2, 9.89], [9.54, 1.0, 5.45], [4.79, 10.05, 9.1], [5.52, 1.4, 0.85], [9.26, 0.18, 6.67], [5.99, 6.14, 5.47], [3.77, 7.09, 0.04], [9.99, 2.75, 1.02], [10.15, 6.21, 8.33], [9.34, 3.94, 1.18], [5.22, 3.94, 1.41], [2.46, 0.82, 2.89], [5.15, 9.2, 1.67], [6.44, 7.24, 9.69], [0.12, 5.44, 9.6], [6.11, 6.84, 6.76], [6.41, 3.55, 7.68], [8.63, 7.71, 4.07], [9.01, 4.91, 0.08], [2.84, 7.62, 4.23], [6.03, 2.68, 1.51], [0.29, 2.08, 2.31], [2.47, 3.53, 4.09], [2.57, 2.3, 6.34], [6.47, 2.98, 4.11], [7.21, 2.97, 6.5], [6.38, 2.4, 5.37], [8.86, 6.32, 3.48], [7.08, 10.15, 7.88], [5.03, 0.71, 6.77], [2.6, 4.78, 7.0], [9.76, 5.6, 7.2], [2.87, 5.39, 5.67], [8.26, 3.97, 6.02], [0.82, 1.15, 9.54], [1.89, 8.71, 4.95], [7.27, 7.29, 7.33], [9.38, 4.17, 7.04], [9.67, 0.46, 4.22], [7.39, 7.62, 8.67], [1.01, 0.3, 8.44], [2.57, 6.71, 5.42], [2.5, 1.07, 4.3], [7.79, 9.94, 9.18], [9.72, 8.64, 8.31], [1.46, 1.19, 2.07], [10.18, 5.66, 3.83], [4.22, 8.3, 4.15], [5.63, 0.14, 7.84], [3.08, 5.02, 1.22], [3.84, 3.89, 1.15], [5.77, 5.13, 1.93], [4.91, 1.18, 9.85], [8.46, 8.55, 9.13], [4.18, 9.59, 4.56], [5.59, 1.24, 5.52], [6.06, 2.28, 2.99], [2.8, 10.01, 5.08], [3.68, 6.36, 1.45]], "H": [[4.78, 8.1, 7.73], [2.02, 4.95, 1.05], [9.63, 7.52, 1.18], [7.76, 2.12, 6.9], [0.57, 6.26, 4.54], [8.55, 2.0, 3.23], [8.04, 5.66, 3.78], [6.58, 3.0, 8.61], [8.76, 6.41, 2.4], [2.7, 3.29, 3.06], [7.06, 2.87, 1.15], [8.17, 7.41, 6.75], [9.37, 2.06, 5.52], [6.92, 3.96, 4.0], [6.7, 4.58, 7.85], [6.85, 6.28, 4.83], [3.37, 5.15, 7.71], [9.05, 3.78, 8.0], [8.67, 3.64, 5.07], [9.15, 4.26, 2.19], [6.95, 0.17, 1.77], [7.81, 4.93, 5.84], [7.1, 9.99, 10.02], [0.76, 4.57, 9.41], [4.65, 2.05, 9.24], [2.72, 3.06, 8.26], [1.49, 3.99, 4.11], [8.74, 8.28, 10.15], [8.46, 5.75, 0.5], [7.32, 10.13, 5.79], [3.37, 2.94, 0.94], [0.55, 2.87, 3.01], [7.3, 9.38, 3.73], [6.94, 7.05, 0.45], [4.34, 4.01, 5.0], [4.91, 4.73, 9.13], [2.38, 6.99, 7.98], [5.34, 3.52, 7.48], [7.8, 8.54, 2.29], [5.86, 5.07, 5.64], [8.56, 0.52, 9.34], [9.74, 6.19, 6.29], [0.08, 3.57, 6.77], [8.34, 4.48, 9.52], [0.64, 6.05, 0.16], [1.68, 5.19, 7.41], [3.83, 5.17, 3.79], [6.81, 5.1, 2.25], [9.63, 2.69, 9.1], [8.91, 0.61, 2.23], [10.02, 4.7, 4.31], [2.75, 7.23, 9.85], [0.61, 5.5, 2.95], [4.03, 6.78, 6.87], [5.09, 6.45, 4.96], [8.38, 7.63, 5.13]], "Si": [[5.61, 7.87, 2.93], [3.19, 0.61, 6.71], [0.51, 8.41, 1.68], [2.46, 7.47, 2.4], [2.63, 9.52, 8.4], [3.33, 9.57, 1.98], [1.56, 0.08, 0.62], [5.04, 8.53, 10.17], [0.06, 8.89, 3.95], [4.97, 6.19, 9.15]]}}, "density": {"method": "It's an input.", "g_per_cm3": 1.93}, "pressure": {"method": "The static pressure at that density, in r²SCAN+rVV10 by our DFT code.", "known_error": "It was within 1.5 GPa of VASP's in 19 films. It depends on the quench, and isn't a prediction of a deposited film's stress.", "gpa": 5.2}, "thermal_conductivity": {"method": "Calculated by the harmonic theory of Allen and Feldman, in r²SCAN+rVV10 without spin, by our plane-wave PAW DFT code. That relaxed the cell's atoms again at its volume, to 0.003 eV/Å, and found its force constants by perturbation theory, at 500 eV and the k-point (¼, ¼, ¼). They were interpolated to 4×4×4 wavevectors. The long-ranged forces of the Born charges are left out in this cell, where the filled and empty levels at that k-point, which may be a defect's, lie within 0.5 eV, and the levels there are smeared by 0.05 eV. A mode's diffusivity sums its couplings to the others by the heat flux, and we gave that sum's delta function a Gaussian's standard deviation of 2.3 meV, which is four spacings of the lower half of the modes. The modes have Bose–Einstein statistics, and the structure is frozen at every temperature. Anharmonicity, the long free paths of sound waves, any electrons' heat and a film's interfaces are left out.", "known_error": "It failed its check, and can read far too low. For 17 films of silicon nitride, silicon and carbon at room temperature, it gave a median 0.7 of the measured value, and 0.4 to 1.0 for eight in ten. It told them apart no better than one constant does. Hydrogenated silicon came out at a third of the measured value, and a bulk diamond-like carbon at under a tenth. Three carbon films read 0.8 to 1.5 at room temperature, and 0.4 to 0.9 at 100 K.", "at_300_k_w_per_m_k": 0.8, "along_x_y_and_z_at_300_k_w_per_m_k": [0.587, 0.976, 0.836], "by_temperature_w_per_m_k": {"100 K": 0.337, "150 K": 0.502, "200 K": 0.628, "250 K": 0.725, "300 K": 0.8, "400 K": 0.905, "500 K": 0.972, "600 K": 1.02}}, "notes_on_the_results": {"remarks": ["The cells together hold free molecules, which a real film might lose: 2 C2H6, 2 CH4."]}, "run_times": ["r²SCAN+rVV10 relaxation, perturbation theory and Allen–Feldman sums in our DFT code (140 atoms): 608 s on 16 vCPUs (AMD EPYC)."]}